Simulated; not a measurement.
{"material": "W(110) on SiO₂(101) (α-cristobalite structure)", "family": "metal films on oxides and halides", "design": {"metal": "W(110)", "substrate": "cristobalite-SiO2(101)"}, "interface": "W(110) on SiO₂(101) (α-cristobalite structure)", "metal_structure": "bcc", "model": "A clean film on a clean face, at 0 K. It is strained to a common cell with at least six of its atoms to a layer, and never to a smaller one or a multiple of that, even where the two lattices match, so it usually meets the face at many different sites. The work of adhesion is the work to part them, or twice the metal's surface energy if that is less. The contact angle follows from it by the Young–Dupré equation.", "method": "r²SCAN+rVV10 with PAW, in the DFT code. The learned potential PET-MAD searched for the face's reconstruction and the film's placing, and DFT relaxed the lowest that it found, with the ceramic's lower half held and the film's outer layers rigid. There is no dipole correction. The search had left different reconstructions on the slab's top and its underside, and the film was laid on each. The first is the top's, and the second is the underside's, copied to the top. The work is counted from the more stable interface, which is the second, to the lower of the two bare slabs and of the two free films. The structures, the distances and the work before the sides relax are that interface's. The ceramic's surface energy is that of a slab with the lower of those two reconstructions on both sides, by r²SCAN+rVV10, with its own PAW datasets and a smooth cutoff centred on 540 eV. The metal's surface energy is for the film's own strain, by r²SCAN+rVV10, with its own PAW datasets and a smooth cutoff centred on 330 eV. The crystal was strained in the plane as the film is, and its planes' spacing was relaxed. A slab of eight such planes, with one cell in the plane and so no room to reconstruct, was relaxed, and counted from that crystal. With no strain that method gives 3.91 J/m², against 3.91 at 450 eV in the DFT code. Each material's crystal and the ceramic's surface energy were calculated once beforehand, and aren't among this design's timed runs. The crystals are from the DFT code.", "check_against_measurements": {"summary": "The work of adhesion was compared with published wetting, mostly read at second hand (Harding 1970, Ogino 1973, Li 1992, Gladkikh 2015, and others). Nearly all is of liquid drops, whose works were divided by 0.78, the median ratio of the liquids' measured tensions to the calculated surface energies. On 46 pairs, changes were 0.73 J/m² off, against 0.84 for predicting none, but changes of substrate alone were no better than predicting none, and Fe, Co and Ni on silica came out about 1 J/m² too low. So the least change is supported only for a change of metal. A single contact angle, fitted to all pairs, does better, at 0.60. Pairs that reacted in the laboratory were left out, though some are allowed here, such as Ti on MgO. The angle was not scored, and the height and the barrier are unchecked. Three pairs that were found later, on Y₂O₃ and BaTiO₃, were missed by 0.4 to 0.6 J/m², and leave those figures nearly as they are. Only 16 of the listed crystals were compared, so the rest are unchecked, as are films of Sb, Bi and compounds.", "properties": {"work of adhesion": {"bar": "missed, with an error in a change of 0.73 J/m² where at most 0.45 was allowed, and 73% of signs right where 80% were needed", "least_change_taken_as_resolved": "0.8 J/m²"}}, "failed": {"a work of adhesion's change between two substrates": "an error in a change of 0.68 J/m², against a bar of 0.45 and 0.60 for predicting no change"}}, "caution": "Some of these results are doubtful; see the notes after them.", "work_of_adhesion_J_per_m2": null, "work_to_part_J_per_m2": null, "work_to_part_before_sides_relax_J_per_m2": null, "work_to_part_by_PET_MAD_J_per_m2": null, "given_back_as_sides_relax_J_per_m2": null, "contact_angle_degrees": null, "metal_surface_energy_J_per_m2": 3.84, "ceramic_surface_energy_mean_of_both_faces_J_per_m2": 0.78, "first_layer_above_highest_ceramic_atom_angstrom": null, "first_layer_to_nearest_ceramic_atom": null, "in_the_top_angstrom_of_a_cell_of_the_bare_face": "1 O, for the reconstruction under the film", "area_angstrom2": 81.6, "film_principal_strains": [0.0595, -0.0087], "angle_as_laid_between_film_shortest_in_plane_bond_and_face_shortest_repeat_degrees": 15.8, "k_mesh": [3, 3, 1], "electron_barrier_with_HSE06_edges_eV": null, "ceramic_HSE06_gap_on_its_mesh_eV": 7.63, "barrier_range_over_the_middle_atoms_eV": null, "barrier_definition": "The bulk's HSE06 conduction edge, lined up on the electrostatic potential at the slab's middle atoms, less the slab's r²SCAN+rVV10 Fermi level. The range is the span of those atoms' line-ups. That span is between single sites of a thin, relaxed slab, and isn't the mean's error. In 173 test designs the innermost atoms alone moved the mean by at most about 0.25 eV.", "crystals": ["SiO₂ is indexed in P41212, with a = 4.897 Å, c = 6.746 Å, as DFT relaxed it. It started from the Crystallography Open Database's entry 9009686, which PET-MAD relaxed first."], "structure_relaxed_by_PET_MAD": {"cell_angstrom": [[-8.336, 0.0, 0.0], [0.0, -9.794, 0.0], [0.0, 0.0, 35.488]], "elements": ["O", "O", "O", "O", "Si", "Si", "O", "O", "Si", "Si", "O", "O", "O", "O", "Si", "Si", "O", "O", "Si", "Si", "O", "O", "O", "O", "O", "O", "O", "O", "Si", "Si", "O", "O", "Si", "Si", "O", "O", "O", "O", "Si", "Si", "O", "O", "Si", "Si", "O", "O", "O", "O", "O", "O", "O", "O", "Si", "Si", "O", "O", "Si", "Si", "O", "O", "O", "O", "Si", "Si", "O", "O", "Si", "Si", "O", "O", "O", "O", "O", "O", "O", "O", "Si", "Si", "O", "O", "Si", "Si", "O", "O", "O", "O", "Si", "Si", "O", "O", "Si", "Si", "O", "O", "O", "O", "W", "W", "W", "W", "W", "W", "W", "W", "W", "W", "W", "W", "W", "W", "W", "W", "W", "W", "W", "W", "W", "W", "W", "W", "W", "W", "W", "W", "W", "W", "W", "W", "W", "W", "W", "W", "W", "W", "W", "W", "W", "W", "W", "W"], "positions_angstrom": [[-5.527, -2.092, 5.5], [-5.527, -6.988, 5.5], [-7.74, -3.398, 6.55], [-7.74, -8.296, 6.55], [-0.417, -3.938, 7.697], [-0.417, -8.835, 7.697], [-0.844, -0.573, 7.425], [-0.844, -5.47, 7.425], [-4.929, -1.136, 6.72], [-4.929, -6.033, 6.72], [-5.401, -4.517, 6.678], [-5.401, -9.414, 6.678], [-5.673, -2.089, 7.857], [-5.673, -6.986, 7.857], [-6.161, -3.112, 6.639], [-6.161, -8.008, 6.639], [-1.748, -3.034, 7.692], [-1.748, -7.931, 7.692], [-2.122, -1.474, 7.845], [-2.122, -6.371, 7.845], [-3.333, -1.141, 6.838], [-3.333, -6.038, 6.838], [-7.99, -3.81, 9.103], [-7.99, -8.707, 9.103], [-2.543, -1.165, 9.364], [-2.543, -6.062, 9.364], [-5.753, -3.881, 10.438], [-5.753, -8.778, 10.438], [-7.338, -4.156, 10.53], [-7.338, -9.053, 10.53], [-7.6, -0.81, 10.88], [-7.6, -5.707, 10.88], [-2.906, -1.03, 10.928], [-2.906, -5.927, 10.928], [-3.278, -4.384, 11.217], [-3.278, -9.28, 11.217], [-4.184, -1.937, 11.312], [-4.184, -6.834, 11.312], [-4.594, -3.488, 11.488], [-4.594, -8.385, 11.488], [-8.035, -3.246, 11.67], [-8.035, -8.143, 11.67], [-0.061, -1.706, 11.965], [-0.061, -6.602, 11.965], [-1.648, -1.459, 11.833], [-1.648, -6.356, 11.833], [-5.155, -3.784, 12.992], [-5.085, -8.594, 13.019], [-7.991, -1.297, 13.481], [-7.934, -6.239, 13.471], [-3.071, -3.878, 14.558], [-3.121, -8.776, 14.842], [-4.66, -4.136, 14.475], [-4.685, -9.0, 14.512], [-5.051, -0.766, 14.723], [-4.96, -5.671, 14.893], [-0.184, -1.033, 14.976], [-0.146, -5.922, 14.944], [-0.54, -4.362, 15.071], [-0.583, -9.285, 15.238], [-1.484, -1.93, 15.336], [-1.451, -6.805, 15.314], [-1.827, -3.496, 15.49], [-1.815, -8.336, 15.661], [-5.429, -3.221, 15.571], [-5.546, -8.137, 15.579], [-5.736, -1.669, 15.861], [-5.746, -6.586, 15.965], [-7.32, -1.425, 15.99], [-7.314, -6.243, 16.011], [-2.193, -3.781, 17.044], [-2.063, -8.395, 17.276], [-5.096, -1.25, 17.289], [-5.171, -6.344, 17.463], [-1.504, -3.559, 19.577], [-1.446, -8.634, 19.872], [-2.684, -3.969, 18.545], [-2.595, -8.819, 18.726], [-2.971, -0.592, 18.733], [-3.085, -5.494, 18.851], [-6.871, -0.807, 19.805], [-7.012, -5.692, 20.017], [-7.539, -4.777, 18.752], [-7.477, -9.473, 18.764], [-7.613, -2.217, 19.703], [-7.705, -7.12, 20.22], [-8.267, -3.669, 19.731], [-8.19, -8.619, 19.977], [-3.952, -3.031, 18.871], [-3.884, -7.935, 19.168], [-4.306, -1.479, 18.653], [-4.392, -6.429, 18.855], [-5.294, -0.999, 19.853], [-5.42, -5.898, 20.026], [-7.758, -4.578, 21.064], [-7.447, -9.675, 21.086], [-10.65, -16.061, 23.446], [-12.932, -17.876, 23.442], [-11.396, -13.409, 23.44], [-13.636, -15.207, 23.448], [-15.97, -16.964, 23.455], [-9.957, -18.739, 23.454], [-12.196, -10.741, 23.438], [-14.402, -12.489, 23.45], [-8.333, -14.302, 23.298], [-15.277, -9.845, 23.303], [-9.192, -11.649, 23.447], [-9.139, -16.499, 25.539], [-11.426, -18.301, 25.548], [-9.899, -13.848, 25.541], [-12.176, -15.635, 25.548], [-14.46, -17.436, 25.535], [-8.393, -9.401, 25.525], [-10.669, -11.181, 25.55], [-12.933, -12.96, 25.55], [-15.206, -14.74, 25.52], [-13.7, -10.293, 25.54], [-15.968, -12.071, 25.525], [-10.664, -16.077, 27.753], [-12.938, -17.858, 27.753], [-11.422, -13.406, 27.753], [-13.695, -15.187, 27.753], [-15.969, -16.967, 27.753], [-9.906, -18.748, 27.753], [-12.18, -10.735, 27.753], [-14.453, -12.516, 27.753], [-8.391, -14.296, 27.753], [-15.211, -9.844, 27.753], [-9.148, -11.625, 27.753], [-9.148, -16.522, 29.988], [-11.422, -18.303, 29.988], [-9.906, -13.851, 29.988], [-12.18, -15.632, 29.988], [-14.453, -17.412, 29.988], [-8.391, -9.399, 29.988], [-10.664, -11.18, 29.988], [-12.938, -12.961, 29.988], [-15.211, -14.741, 29.988], [-13.695, -10.29, 29.988], [-15.969, -12.07, 29.988]]}, "structure_relaxed_by_DFT": {"cell_angstrom": [[-8.336, 0.0, 0.0], [0.0, -9.794, 0.0], [0.0, 0.0, 35.488]], "elements": ["O", "O", "O", "O", "Si", "Si", "O", "O", "Si", "Si", "O", "O", "O", "O", "Si", "Si", "O", "O", "Si", "Si", "O", "O", "O", "O", "O", "O", "O", "O", "Si", "Si", "O", "O", "Si", "Si", "O", "O", "O", "O", "Si", "Si", "O", "O", "Si", "Si", "O", "O", "O", "O", "O", "O", "O", "O", "Si", "Si", "O", "O", "Si", "Si", "O", "O", "O", "O", "Si", "Si", "O", "O", "Si", "Si", "O", "O", "O", "O", "O", "O", "O", "O", "Si", "Si", "O", "O", "Si", "Si", "O", "O", "O", "O", "Si", "Si", "O", "O", "Si", "Si", "O", "O", "O", "O", "W", "W", "W", "W", "W", "W", "W", "W", "W", "W", "W", "W", "W", "W", "W", "W", "W", "W", "W", "W", "W", "W", "W", "W", "W", "W", "W", "W", "W", "W", "W", "W", "W", "W", "W", "W", "W", "W", "W", "W", "W", "W", "W", "W"], "positions_angstrom": [[-5.527, -2.092, 5.5], [-5.527, -6.988, 5.5], [-7.74, -3.398, 6.55], [-7.74, -8.296, 6.55], [-0.417, -3.938, 7.697], [-0.417, -8.835, 7.697], [-0.844, -0.573, 7.425], [-0.844, -5.47, 7.425], [-4.929, -1.136, 6.72], [-4.929, -6.033, 6.72], [-5.401, -4.517, 6.678], [-5.401, -9.414, 6.678], [-5.673, -2.089, 7.857], [-5.673, -6.986, 7.857], [-6.161, -3.112, 6.639], [-6.161, -8.008, 6.639], [-1.748, -3.034, 7.692], [-1.748, -7.931, 7.692], [-2.122, -1.474, 7.845], [-2.122, -6.371, 7.845], [-3.333, -1.141, 6.838], [-3.333, -6.038, 6.838], [-7.99, -3.81, 9.103], [-7.99, -8.707, 9.103], [-2.543, -1.165, 9.364], [-2.543, -6.062, 9.364], [-5.753, -3.881, 10.438], [-5.753, -8.778, 10.438], [-7.338, -4.156, 10.53], [-7.338, -9.053, 10.53], [-7.6, -0.81, 10.88], [-7.6, -5.707, 10.88], [-2.906, -1.03, 10.928], [-2.906, -5.927, 10.928], [-3.278, -4.384, 11.217], [-3.278, -9.28, 11.217], [-4.184, -1.937, 11.312], [-4.184, -6.834, 11.312], [-4.594, -3.488, 11.488], [-4.594, -8.385, 11.488], [-8.035, -3.246, 11.67], [-8.035, -8.143, 11.67], [-0.061, -1.706, 11.965], [-0.061, -6.602, 11.965], [-1.648, -1.459, 11.833], [-1.648, -6.356, 11.833], [-5.166, -3.785, 12.976], [-5.109, -8.616, 13.0], [-7.985, -1.309, 13.473], [-7.933, -6.234, 13.462], [-3.072, -3.869, 14.516], [-3.11, -8.772, 14.75], [-4.661, -4.145, 14.465], [-4.684, -9.015, 14.5], [-5.04, -0.781, 14.721], [-4.962, -5.687, 14.841], [-0.18, -1.043, 14.977], [-0.142, -5.927, 14.95], [-0.551, -4.371, 15.068], [-0.586, -9.291, 15.19], [-1.479, -1.943, 15.326], [-1.446, -6.818, 15.29], [-1.844, -3.507, 15.491], [-1.825, -8.351, 15.625], [-5.444, -3.237, 15.547], [-5.532, -8.142, 15.56], [-5.726, -1.684, 15.872], [-5.724, -6.589, 15.954], [-7.311, -1.426, 15.978], [-7.296, -6.25, 15.996], [-2.259, -3.807, 17.014], [-2.115, -8.44, 17.211], [-5.074, -1.297, 17.286], [-5.101, -6.326, 17.412], [-1.468, -3.531, 19.506], [-1.431, -8.624, 19.785], [-2.68, -3.99, 18.554], [-2.602, -8.852, 18.694], [-2.953, -0.632, 18.696], [-3.04, -5.528, 18.848], [-6.859, -0.784, 19.784], [-6.998, -5.671, 20.003], [-7.504, -4.759, 18.71], [-7.438, -9.444, 18.724], [-7.581, -2.196, 19.587], [-7.715, -7.092, 20.118], [-8.229, -3.647, 19.689], [-8.178, -8.603, 19.945], [-3.96, -3.067, 18.888], [-3.901, -7.97, 19.103], [-4.298, -1.51, 18.675], [-4.368, -6.444, 18.841], [-5.278, -0.979, 19.844], [-5.406, -5.901, 19.971], [-7.746, -4.546, 21.017], [-7.464, -9.67, 21.043], [-10.662, -16.066, 23.4], [-12.943, -17.852, 23.406], [-11.414, -13.399, 23.393], [-13.657, -15.183, 23.42], [-15.974, -16.952, 23.438], [-9.952, -18.736, 23.418], [-12.198, -10.723, 23.398], [-14.428, -12.492, 23.419], [-8.342, -14.29, 23.317], [-15.273, -9.832, 23.328], [-9.186, -11.629, 23.416], [-9.152, -16.502, 25.499], [-11.428, -18.297, 25.5], [-9.907, -13.844, 25.495], [-12.18, -15.62, 25.501], [-14.458, -17.415, 25.501], [-8.4, -9.395, 25.502], [-10.675, -11.175, 25.502], [-12.936, -12.951, 25.503], [-15.211, -14.73, 25.5], [-13.704, -10.282, 25.498], [-15.974, -12.063, 25.491], [-10.668, -16.07, 27.707], [-12.942, -17.851, 27.707], [-11.426, -13.399, 27.707], [-13.699, -15.18, 27.707], [-15.973, -16.96, 27.707], [-9.91, -18.741, 27.707], [-12.184, -10.728, 27.707], [-14.457, -12.509, 27.707], [-8.395, -14.289, 27.707], [-15.215, -9.838, 27.707], [-9.152, -11.618, 27.707], [-9.152, -16.515, 29.942], [-11.426, -18.296, 29.942], [-9.91, -13.844, 29.942], [-12.184, -15.625, 29.942], [-14.457, -17.406, 29.942], [-8.395, -9.392, 29.942], [-10.668, -11.173, 29.942], [-12.942, -12.954, 29.942], [-15.215, -14.735, 29.942], [-13.699, -10.283, 29.942], [-15.973, -12.064, 29.942]]}, "notes_on_the_results": {"warnings": ["The face's reconstructions come from short searches, so the film or the bare face may prefer yet another.", "To fit the cell, the film's area is enlarged by over 5%. The metal's surface energy is that strained film's. The comparison with measurements used unstrained ones, so it doesn't test this one."], "why_null": "Values of work_of_adhesion_J_per_m2, work_to_part_J_per_m2, work_to_part_before_sides_relax_J_per_m2, work_to_part_by_PET_MAD_J_per_m2, given_back_as_sides_relax_J_per_m2, contact_angle_degrees, first_layer_above_highest_ceramic_atom_angstrom, first_layer_to_nearest_ceramic_atom, electron_barrier_with_HSE06_edges_eV and barrier_range_over_the_middle_atoms_eV that aren't known to be sound are left out."}, "run_times": ["search of a film's placings with PET-MAD (140 atoms): 79 s on 16 vCPUs (AMD EPYC).", "r²SCAN+rVV10 relaxation of a slab, 5 runs (44 to 140 atoms): 45 to 288 s each on 16 vCPUs (AMD EPYC, Intel Xeon).", "r²SCAN+rVV10 single point of a bare slab, 2 runs (96 atoms): 53 to 92 s each on 16 vCPUs (Intel Xeon).", "r²SCAN+rVV10 single point of a bare film in the DFT code, 2 runs (44 atoms): 29 to 34 s each on 16 vCPUs (AMD EPYC).", "r²SCAN+rVV10 single point of a joined cell, 2 runs (140 atoms): 76 to 294 s each on 16 vCPUs (AMD EPYC, Intel Xeon).", "r²SCAN+rVV10 single point of a crystal (12 atoms): 40 s on 16 vCPUs (Intel Xeon).", "HSE06 single point of a crystal (12 atoms): 16 s on 16 vCPUs (Intel Xeon).", "search of a film's placings with PET-MAD (140 atoms): 100 s on 16 vCPUs (Intel Xeon).", "r²SCAN+rVV10 relaxation of a joined cell (140 atoms): 256 s on 16 vCPUs (AMD EPYC).", "r²SCAN+rVV10 relaxation of a bare slab, 2 runs (96 atoms): 133 to 187 s each on 16 vCPUs (AMD EPYC, Intel Xeon).", "r²SCAN+rVV10 relaxation of a bare film in the DFT code, 2 runs (44 atoms): 92 to 118 s each on 16 vCPUs (AMD EPYC).", "r²SCAN+rVV10 relaxation of a metal's crystal and slab, 2 runs (8 atoms): 17 to 27 s each on 16 vCPUs (AMD EPYC, Intel Xeon)."]}